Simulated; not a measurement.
{"formula": "Sc3SiC", "space_group": "P4/mbm", "property": "magnetic ground state among collinear orders", "method": {"name": "r²SCAN", "program": "dft", "known_error": "On metals with no moment on V to Ni or in an f shell in our tests, it told rightly whether a magnet has a net moment or is an antiferromagnet in 4 of 7, gave moments to 7 of 18 that have no magnetic order, and made weak magnets' moments several times too large. Its competing phases and elements may have used any of our builds. Put on one zero, their energies agreed within 0.13 meV per atom in nine of ten, but about one magnetic run in fifty ended in another state."}, "structure": {"cell": {"a": 6.243, "c": 4.43}, "sites": [["Sc", "2a", 0, 0, 0], ["Sc", "4h", 0.2306, 0.7306, 0.5], ["Si", "2d", 0, 0.5, 0], ["C", "2b", 0, 0, 0.5]], "relaxed_in": "r²SCAN", "starting_structure": "a calculated one from the Alexandria database"}, "values": {"magnetic_order": "none", "kind_of_order_is_decided_in_this_method": true, "net_moment_μB_per_formula_unit": 0.0}, "ground_state": {"method": "r²SCAN", "program": "dft", "energy_above_hull_meV_per_atom": 0}, "notes_on_the_results": {"notes": ["No lower state came from starting with parallel or opposed spins."]}}